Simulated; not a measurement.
{"formula": "PdBi2", "space_group": "I4/mmm", "property": "Raman spectrum", "method": {"name": "harmonic modes at Γ, from force constants by displacements in r²SCAN+rVV10", "program": "The DFT code, with our own scripts for the modes and their symmetries", "known_error": "In our tests on 8 metals, half of 23 measured Raman lines were met within 2.1%, but three were 13 to 15% off."}, "notes": ["The lines' areas aren't calculated.", "The k-points can move a metal's low modes far: in our tests a denser mesh raised one by half in one metal, and made a large imaginary one real in another.", "The vibrations are calculated without spin–orbit coupling, which can shift them with such heavy atoms.", "The remaining notes are on the crystal's structure and ground state.", "A real form can lie above another if it is made at high pressure or temperature. DFT can also misrank two forms, as r²SCAN puts rutile above anatase, and hcp Co above bcc."], "caution": "Some of these results are doubtful; see the notes after them.", "structure": {"cell": {"a": 3.366, "c": 13.033}, "sites": [["Pd", "2a", 0, 0, 0], ["Bi", "4e", 0, 0, 0.3652]], "relaxed_in": "r²SCAN+rVV10", "starting_structure": "a measured one from the Crystallography Open Database"}, "values": {"lines_allowed_by_symmetry": 2, "strongest_line_cm-1": null, "strongest_line_percent_of_area": null, "strongest_line_efficiency_1e-9_per_cm_per_sr": null, "total_efficiency_1e-9_per_cm_per_sr": null, "lines": [{"frequency_cm-1": 38, "symmetry": "Eg", "kinetic_energy_and_motion": "Bi 100%"}, {"frequency_cm-1": 96, "symmetry": "A1g", "kinetic_energy_and_motion": "Bi 100%"}], "optical_modes_by_where_symmetry_allows_them": {"Raman": "A1g + Eg", "infrared": "A2u + Eu"}}, "ground_state": {"method": "r²SCAN+rVV10", "program": "dft", "energy_above_hull_meV_per_atom": 49, "magnetic_order": "none"}, "notes_on_the_results": {"notes": ["In r²SCAN+rVV10 the crystal has no gap, so any laser would be in resonance.", "A separate calculation of its harmonic spectrum, by frozen waves, found no imaginary mode at its own wavevectors.", "The remaining notes are on the crystal's structure and ground state.", "The crystal lies 49 meV per atom above another structure of this formula, one from Alexandria in space group Fm-3m."]}, "run_times": {"this_property": ["r²SCAN+rVV10 finite-difference Γ-point phonons with their ground state (3 atoms, 3,087 k-points): 1.7 min on 16 vCPUs (Intel Xeon)."]}}